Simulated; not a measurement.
{"formula": "AgO", "space_group": "I4_1/a", "property": "Seebeck coefficient against doping and temperature", "of": {"carriers": "electrons"}, "method": {"name": "Boltzmann equation at a constant relaxation time, on HSE06's bands with spin–orbit coupling, as our own script fitted them to its levels and r²SCAN's", "program": "The DFT code and BoltzTraP2 26.3.1", "known_error": "In our tests on 16 doped crystals with gaps under 1 eV in r²SCAN, it missed 66 measured coefficients by 20 μV/K in the median, and nine in ten by under 70."}, "notes": ["BoltzTraP2 interpolated the bands from 351 k-points that symmetry leaves distinct, and misses further points near the edges by about 2 meV.", "Each mass is that of one parabolic band with as many electrons and the same conductivity or Seebeck coefficient. Those are of the electrons alone, and count the undoped crystal's own among them.", "The values without an axis are for grains of all orientations side by side.", "While one sign of carrier conducts, the coefficient depends on how the relaxation time changes with energy, and not on its length. The second set of values has scattering in proportion to the density of states, which in doped crystals missed measurements by more, nearly always falling short, and sometimes had the wrong sign.", "The highest power factor is sought among the dopings of 10¹⁷ to 10²¹ per cm³ that give the coefficient the carriers' own sign, and leave the Fermi level within 0.5 eV of the gap.", "Doping only moves the Fermi level in the static crystal's bands, which is crude at 10²¹ per cm³. Phonon drag and polarons are left out, and whether the crystal can be so doped or so heated isn't calculated."], "caution": "Some of these results are doubtful; see the notes after them.", "structure": {"origin_choice": 2, "cell": {"a": 6.829, "c": 9.225}, "sites": [["Ag", "8c", 0, 0, 0], ["Ag", "8d", 0, 0, 0.5], ["O", "16f", 0.0836, 0.009, 0.2112]], "relaxed_in": "r²SCAN", "starting_structure": "a measured one from the Crystallography Open Database"}, "values": {"net_doping_per_cm3": [1e+18, 1e+19, 1e+20, 1e+21], "seebeck_coefficient_microvolt_per_K": {"300 K": [-615, -417, -221, -61], "600 K": [-681, -488, -291, -108], "900 K": [-228, -487, -329, -138]}, "seebeck_coefficient_with_scattering_by_density_of_states_microvolt_per_K": {"300 K": [-589, -391, -196, -30], "600 K": [-649, -454, -256, -74], "900 K": [-348, -468, -294, -106]}, "seebeck_coefficient_by_axis_microvolt_per_K": {"a": {"300 K": [-634, -435, -237, -65], "600 K": [-683, -501, -302, -112], "900 K": [144, -424, -338, -144]}, "c": {"300 K": [-610, -412, -216, -59], "600 K": [-681, -484, -287, -107], "900 K": [-468, -509, -327, -136]}}, "conductivity_over_relaxation_time_1e18_per_ohm_m_s": {"300 K": [0.031, 0.31, 3.1, 29], "600 K": [0.03, 0.3, 3.0, 27], "900 K": [0.1, 0.29, 2.7, 24]}, "conductivity_over_relaxation_time_by_axis_1e18_per_ohm_m_s": {"a": {"300 K": [0.0093, 0.094, 0.98, 11], "600 K": [0.01, 0.1, 1.0, 10], "900 K": [0.06, 0.11, 0.97, 9.1]}, "c": {"300 K": [0.075, 0.75, 7.4, 65], "600 K": [0.069, 0.69, 6.8, 60], "900 K": [0.19, 0.65, 6.1, 54]}}, "undoped_seebeck_coefficient_microvolt_per_K": {"600 K": -177, "900 K": -99}, "undoped_seebeck_coefficient_with_scattering_by_density_of_states_microvolt_per_K": {"600 K": -347, "900 K": -256}, "undoped_seebeck_coefficient_by_axis_microvolt_per_K": {"a": {"600 K": 375, "900 K": 278}, "c": {"600 K": -608, "900 K": -404}}, "undoped_conductivity_over_relaxation_time_1e18_per_ohm_m_s": {"600 K": 0.0031, "900 K": 0.095}, "undoped_conductivity_over_relaxation_time_by_axis_1e18_per_ohm_m_s": {"a": {"600 K": 0.002, "900 K": 0.064}, "c": {"600 K": 0.0052, "900 K": 0.16}}, "undoped_carriers_of_each_sign_per_cm3": {"600 K": 6.3e+16, "900 K": 2.1e+18}, "fermi_level_above_the_conduction_band_bottom_eV": {"300 K": [-0.13, -0.07, 0.0, 0.14], "600 K": [-0.3, -0.18, -0.05, 0.12], "900 K": [-0.42, -0.31, -0.13, 0.1]}, "conductivity_mass_in_electron_masses": {"300 K": [0.91, 0.9, 0.9, 0.97], "600 K": [0.95, 0.95, 0.95, 1.1], "900 K": [1.0, 1.0, 1.1, 1.2]}, "seebeck_mass_in_electron_masses": {"300 K": [2.6, 2.6, 2.5, 2.1], "600 K": [2.2, 2.2, 2.2, 2.0], "900 K": [2.0, 2.0, 2.0, 1.8]}, "highest_power_factor_over_relaxation_time_1e10_W_per_m_K2_s": {"300 K": 17, "600 K": 36, "900 K": 49}, "doping_at_that_power_factor_per_cm3": {"300 K": 2e+20, "600 K": 5e+20, "900 K": 6e+20}, "seebeck_coefficient_at_that_power_factor_microvolt_per_K": {"300 K": -158, "600 K": -164, "900 K": -175}, "gap_of_these_bands_eV": 0.89}, "ground_state": {"method": "r²SCAN", "program": "dft", "energy_above_hull_meV_per_atom": 0, "magnetic_order": "none"}, "notes_on_the_results": {"notes": ["The bands are r²SCAN's, corrected by a fit to HSE06's own levels at 47 k-points. Near the edges the fit misses a point that is left out of it by about 8 meV, on average.", "The bands have a gap of 0.89 eV, against a gap of 0.23 eV in r²SCAN with spin–orbit coupling. HSE06 was made self-consistent on a thin k-mesh, which can widen a narrow gap by about 0.05 eV.", "Within 0.3 eV of their bottom, the conduction bands have minima at a point near k = (0, 0, 0.64) (2 valleys). Here k is in the reciprocal axes of the conventional cell. Valleys with a barrier of under 15 meV between them count as one.", "The undoped crystal's own electrons and holes change the coefficient by 10 μV/K or more up to 10¹⁹ per cm³ at 900 K, and the second set's often at heavier doping and lower temperature too. Those values hang on the gap, and on giving electrons and holes the same relaxation time.", "The undoped values hang on the gap, and the coefficient above all on the assumption that electrons and holes have the same relaxation time. At 600 K they hold only for a perfect crystal, since a real one's defects can outnumber so few carriers. At 300 K the gap is too wide for the sums to give them.", "The remaining notes are on the crystal's structure and ground state.", "In r²SCAN, a gap as narrow as this crystal's is often half the real one, or less."]}, "run_times": {"this_property": ["r²SCAN+SOC single point with band energies, 10 runs (16 atoms, 108 k-points): from 14 s (bands at 5 k-points) to 51 s (bands at 75 k-points) on 16 vCPUs (AMD EPYC), summing to 5.1 min.", "Gaussian-process model of a hybrid's correction to the bands, 4 runs: 2 s each on 4 vCPUs (Intel Xeon), summing to 8 s.", "HSE06+SOC single point with band energies, 4 runs (16 atoms, 16 k-points, light settings): from 91 s (bands at 9 k-points) to 1.9 min (bands at 12 k-points) on 16 vCPUs (AMD EPYC), summing to 7.0 min.", "BoltzTraP2, band interpolation and Boltzmann transport (16 atoms, 8 bands, 351 irreducible k-points): 5 s on 4 vCPUs (Intel Xeon).", "BoltzTraP2, band interpolation and search for valleys (16 atoms, 8 bands, 351 irreducible k-points): 2 s on 4 vCPUs (Intel Xeon).", "Together these used 3.3 vCPU-hours."]}}